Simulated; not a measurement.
{"title": "On GaF₃(01-12) at its fivefold site, one Ga atom takes 1 hfac in exchange for the surface's halide", "sort": "ligand exchange", "process": "A model of a step in thermal atomic layer etching. Materials and reagents are varied systematically, so this pair needn't be a known or workable etch.", "surface": "GaF₃(01-12) at its fivefold site. The reacting atom is one of the top Ga atoms, chosen for its low coordination. It starts with 5 F as neighbours, of which no F is terminal.", "notation": "Each energy is that of its equation's right side less the left, so it's negative where energy is released. What isn't in square brackets is a gas. hfac is hexafluoroacetylacetonate.", "series": [{"series": "On fluorides and fluorinated surfaces, a metal atom takes 1 hfac in exchange for the surface's halide", "what_changes": "the surface", "here": "GaF₃(01-12) at its fivefold site"}, {"series": "On surfaces of GaF₃, a metal atom takes 1 hfac in exchange for the surface's halide", "what_changes": "the face or the site", "here": "GaF₃(01-12) at its fivefold site"}, {"series": "On the fivefold site of the (01-12) face of a trifluoride of corner-sharing octahedra, a metal atom takes 1 hfac in exchange for the surface's halide", "what_changes": "the compound", "here": "GaF₃"}, {"series": "On GaF₃(01-12) at its fivefold site, one Ga atom takes 1 of an anionic ligand in exchange for the surface's halide", "what_changes": "the ligand", "here": "hfac"}, {"series": "On GaF₃(01-12) at its fivefold site, one Ga atom takes one hfac after another", "what_changes": "their number", "here": 1}], "method": {"slab": "The slab was cut from the crystal, at r²SCAN+rVV10's lattice, as a stoichiometric and nonpolar one whose ending the learned potential PET-MAD chose. Both its sides were relaxed in r²SCAN+rVV10 before its lowest atoms were held. For this record DFT relaxed all but the 56 held atoms of the slab's 192 (Ga₄₈F₁₄₄), in a periodic cell of 14.21 by 14.21 Å at 86° (2.01 nm²) that is 30 Å high.", "dft": "Plane-wave PAW DFT in our DFT code, with a cutoff of 570 eV (around which the plane waves fade out), the Γ point alone, Gaussian smearing of 0.02 eV and a dipole correction. Each gas is one molecule in a box, at the same cutoff. Structures were converged on r²SCAN+rVV10's own forces, to 0.03 eV/Å unless a doubt says otherwise, by our optimiser, in which a learned potential only chooses the next point. Each energy is then a single point with a search for lower electronic states, magnetic ones included. The values in HSE06-D3(BJ), rev-vdW-DF2, RPBE and ωB97M-V are such single points on r²SCAN+rVV10's structures, and not those methods' own minima or saddles. RPBE has no dispersion term, so can put a state that dispersion binds, as it does a large adsorbed molecule, far too high.", "search": "Each changed surface was searched with the potential PET-MAD-S 1.6, learned from r²SCAN without spin, with D3(BJ) added, in 144 to 480 relaxations from random starts, short hot dynamics, ligands placed anew and hops of anions. Only forms in which every ligand is whole and bonded to the reacting atom, and no other metal atom has moved by over 1.6 Å, were counted. Those counts include a deeper search, from new starts and with more moves of anions, for the surface without its Ga atom and 3 F. The vacancy was also searched without the limit on moves. More starts were then made from these states' forms and their relatives' (with other ligands, or more or fewer, on this slab or a like one), and most were first relaxed and ranked with a second learned potential. Such a start led DFT to the given form of [the surface without its Ga atom and 3 F, with its other metal atoms free to change sites]. This record's counts and times leave out that ranking, and the starts that weren't kept. Molecules' shapes and spins were searched with the learned potential OrbMol-v2. DFT relaxed the lowest one or few of each, and its own lowest is given. A lower form may exist.", "crystal": "The bulk crystal is GaF₃ in the space group R-3c, relaxed in r²SCAN+rVV10, with a 5×5×5 mesh of k-points."}, "known_errors": ["This sort missed our check against the temperatures at which chlorosilanes and TiCl₄ begin to etch fluoride powders, which tests only an order. Over 17 cases, the energy of an atom's whole removal from one flat face in r²SCAN+rVV10 put 28 of 38 like pairs (74%) in the measured order, where the mark was 75% and chance gives 50%. Those cases rest on seven slabs, and no other ligand or sort of surface was tested.", "A search with twice the effort and another seed led DFT to a form of one of the changed surfaces over 0.1 eV lower in 11 of 46 repeated cases (by up to 1.33 eV). Those repeats were made without any deeper search. On halides, slabs with 1.5 to 2.1 times the atoms changed 12 cases' energies by 0.076 eV on average (2.1% of their mean size), and by at most 0.22. VASP, on the same structures and where it found the same total moments, changed 26 cases' energies by 0.035 eV on average (1.3% of their mean size), and by at most 0.18. A finer k-mesh changed 24 cases' energies by 0.007 eV on average (0.2% of their mean size), and by at most 0.08.", "With two or more ligands on the atom, one search alone can miss a far lower form. ", "Molecules and crystals passed our check of the changes between like cases, against measured or tabulated enthalpies, which include the vibrations that these energies lack. r²SCAN+rVV10's mean errors, with their shares of the enthalpies' mean size, were 0.17 eV (5%) for 19 sublimations of halides, 0.10 eV (9%) for 13 gaseous dimers and adducts, 0.31 eV (33%) for 9 gas reactions that each exchange two to four F for Cl (half of it from InF₃ alone) and 0.33 eV (35%) for 4 reactions that form gaseous acetylacetonates. In the first two groups its values mostly lie above the enthalpies. On r²SCAN+rVV10's structures the four shares were 4, 8, 50 and 52% in HSE06-D3(BJ); 11, 10, 39 and 46% in rev-vdW-DF2; 43, 42, 41 and 53% in RPBE; 4, 5, 35 and 24% in ωB97M-V.", "Energies are electronic ones, extrapolated to no smearing, with no zero-point, thermal or entropy terms and no spin–orbit coupling. They hold for this slab and coverage, and the slab's size wasn't varied for this case.", "These are differences between minima. No barrier was calculated, nor any decomposition of the ligands, and each gas is the one written molecule, though some would condense or form larger ones."], "values": [{"quantity": "energy to take up the last ligand from its acid", "definition": "[the starting surface] + Hhfac → [the surface with 1 hfac on its Ga atom and 1 F fewer] + HF", "eV": {"r²SCAN+rVV10": -1.05, "HSE06-D3(BJ)": -0.7, "rev-vdW-DF2": -0.6, "RPBE": 0.67, "ωB97M-V": -1.02}, "agreement": "The 4 methods with dispersion agree on the sign, and span 0.45 eV, or 43% of r²SCAN+rVV10's value. RPBE, without dispersion, has the opposite sign to r²SCAN+rVV10."}, {"quantity": "energy for the atom to leave with its ligands", "definition": "[the surface with 1 hfac on its Ga atom and 1 F fewer] → [the surface without its Ga atom and 3 F] + GaF₂(hfac)", "eV": {"r²SCAN+rVV10": 4.95, "HSE06-D3(BJ)": 4.11, "rev-vdW-DF2": 3.65, "RPBE": 1.11, "ωB97M-V": 4.72}, "agreement": "The 4 methods with dispersion agree on the sign, and span 1.30 eV, or 26% of r²SCAN+rVV10's value. RPBE, without dispersion, has the same sign as r²SCAN+rVV10."}, {"quantity": "energy for the atom to leave as its plain halide", "definition": "[the starting surface] → [the surface without its Ga atom and 3 F] + GaF₃", "eV": {"r²SCAN+rVV10": 4.76, "HSE06-D3(BJ)": 4.23, "rev-vdW-DF2": 3.73, "RPBE": 2.28, "ωB97M-V": 4.55}, "agreement": "The 4 methods with dispersion agree on the sign, and span 1.03 eV, or 22% of r²SCAN+rVV10's value. RPBE, without dispersion, has the same sign as r²SCAN+rVV10."}, {"quantity": "energy of the whole removal from this site", "definition": "[the starting surface] + Hhfac → [the surface without its Ga atom and 3 F] + GaF₂(hfac) + HF", "eV": {"r²SCAN+rVV10": 3.9, "HSE06-D3(BJ)": 3.41, "rev-vdW-DF2": 3.05, "RPBE": 1.78, "ωB97M-V": 3.71}, "agreement": "The 4 methods with dispersion agree on the sign, and span 0.85 eV, or 22% of r²SCAN+rVV10's value. RPBE, without dispersion, has the same sign as r²SCAN+rVV10."}, {"quantity": "energy of the vacancy's healing", "definition": "[the surface without its Ga atom and 3 F] → [the surface without its Ga atom and 3 F, with its other metal atoms free to change sites]", "eV": {"r²SCAN+rVV10": -1.06, "HSE06-D3(BJ)": -1.05, "rev-vdW-DF2": -1.06, "RPBE": -1.36, "ωB97M-V": -1.1}, "agreement": "The 4 methods with dispersion agree on the sign, and span 0.05 eV, or 5% of r²SCAN+rVV10's value. RPBE, without dispersion, has the same sign as r²SCAN+rVV10."}, {"quantity": "energy of the whole removal from the bulk crystal", "definition": "[one Ga atom's share of the bulk crystal] + Hhfac → GaF₂(hfac) + HF", "eV": {"r²SCAN+rVV10": 2.07, "HSE06-D3(BJ)": 1.71, "rev-vdW-DF2": 1.53, "RPBE": 0.64, "ωB97M-V": 1.92}, "agreement": "The 4 methods with dispersion agree on the sign, and span 0.54 eV, or 26% of r²SCAN+rVV10's value. RPBE, without dispersion, has the same sign as r²SCAN+rVV10."}], "notes": ["The energies of leaving and removal are to the vacancy at the atom's own site. Adding the energy of healing gives them once its neighbours have moved."], "states": {"about": "All of these are r²SCAN+rVV10's, unless a key names another method. An atom's number is its place in the cell, and a bonded neighbour is any atom within about 1.3 times the sum of the covalent radii. A slab's gap and edges are those of the whole thin slab at its k-points, surface states and underside included, so they aren't the material's own. Where a molecule has no bound empty level, its LUMO is a state of its box. The dipole is the whole cell's, and is positive where its positive end is on top. Numbers differ from state to state. Positions are those of the reacting atom, its ligands and their bonded neighbours, or of the atoms around a vacancy, with the vacuum along +z.", "each": [{"state": "the starting surface", "formula": "Ga₄₈F₁₄₄", "bonded_neighbours_Å": {"Ga44": "F173 1.83, F96 1.84, F172 1.84, F171 1.85, F175 1.85"}, "bonds_that_tie_it_to_the_surface_Å": {"Ga44": [1.83, 1.84, 1.84, 1.85, 1.85]}, "bader_charges_e": {"Ga44": 2.23}, "gap_eV": {"r²SCAN+rVV10": 4.49, "HSE06-D3(BJ)": 6.03}, "band_edges_from_the_vacuum_eV": {"r²SCAN+rVV10": {"highest_filled": -10.25, "lowest_empty": -5.76}, "HSE06-D3(BJ)": {"highest_filled": -11.43, "lowest_empty": -5.4}}, "dipole_e_Å": 0.0, "positions_Å": "Ga44 1.17 7.77 14.68; F96 -0.48 7.32 15.37; F171 2.97 8.10 14.45; F172 1.01 9.45 15.44; F173 0.60 8.18 12.99; F175 1.55 5.98 14.48"}, {"state": "the surface with 1 hfac on its Ga atom and 1 F fewer", "formula": "Ga₄₈C₅HO₂F₁₄₉", "other_starts_relaxed_by_dft_lie_higher_by_eV": [0.02, 0.22], "bonded_neighbours_Å": {"Ga44": "F171 1.86, F96 1.88, F172 1.89, F173 1.91, F175 1.91, O192 1.92"}, "bonds_that_tie_it_to_the_surface_Å": {"Ga44": [1.86, 1.88, 1.89, 1.91, 1.91]}, "ligands'_bonds_to_metal_atoms_Å": ["hfac: O192–Ga44 1.92, F202–Ga16 2.23, O204–Ga45 1.87"], "rise_from_its_starting_place_Å": 0.2, "bader_charges_e": {"Ga44": 2.24, "O192": -1.22, "O204": -1.24, "sum over the ligands": -0.65}, "gap_eV": {"r²SCAN+rVV10": 3.24, "HSE06-D3(BJ)": 4.13}, "band_edges_from_the_vacuum_eV": {"r²SCAN+rVV10": {"highest_filled": -8.37, "lowest_empty": -5.13}, "HSE06-D3(BJ)": {"highest_filled": -8.93, "lowest_empty": -4.8}}, "dipole_e_Å": 0.8, "positions_Å": "Ga16 -2.60 4.21 14.74; Ga44 1.26 7.72 14.88; Ga45 1.00 4.20 14.97; F96 -0.53 7.27 15.24; F171 3.02 8.12 14.42; F172 0.92 9.52 15.33; F173 0.71 8.10 13.09; F175 1.57 5.90 14.39; O192 1.66 7.39 16.73; C193 0.89 7.47 17.72; C194 0.94 8.79 18.53; F195 2.05 9.47 18.27; F196 0.88 8.54 19.85; F197 -0.12 9.53 18.19; C198 -0.06 6.52 18.12; C199 -0.15 5.28 17.52; C200 -1.30 4.35 17.92; F201 -2.31 4.96 18.50; F202 -1.80 3.72 16.77; F203 -0.87 3.36 18.69; O204 0.70 4.79 16.72; H205 -0.76 6.78 18.90"}, {"state": "Hhfac", "formula": "C₅H₂O₂F₆", "bonded_neighbours_Å": {"H1": "O14 1.01"}, "bader_charges_e": {"H1": 0.65, "O14": -1.16}}, {"state": "HF", "formula": "HF", "bonded_neighbours_Å": {"H1": "F2 0.92"}, "bader_charges_e": {"H1": 0.72, "F2": -0.72}}, {"state": "the surface without its Ga atom and 3 F", "formula": "Ga₄₇F₁₄₁", "other_starts_relaxed_by_dft_lie_higher_by_eV": [0.08, 0.1, 0.12, 0.19], "bonded_neighbours_Å": {"F170": "Ga40 1.77", "F172": "Ga44 1.72", "F95": "Ga15 1.73", "Ga47": "F180 1.72, F158 1.84, F173 1.89, F166 1.92, F76 1.93", "Ga44": "F172 1.72, F168 1.85, F169 1.89, F98 1.91, F171 1.92", "Ga45": "F179 1.72, F140 1.83, F127 1.86, F148 1.94, F167 1.97", "Ga31": "F174 1.86, F138 1.87, F141 1.90, F139 1.91, F137 1.92, F140 1.94"}, "gap_eV": {"r²SCAN+rVV10": 4.33, "HSE06-D3(BJ)": 5.87}, "dipole_e_Å": 0.64, "positions_Å": "Ga31 8.52 7.81 14.83; Ga44 1.09 4.17 14.93; Ga45 5.00 7.67 15.12; Ga47 1.45 11.27 14.92; F95 12.64 7.85 16.36; F170 0.66 8.26 12.97; F172 1.39 5.84 15.25"}, {"state": "GaF₂(hfac)", "formula": "GaC₅HO₂F₈", "bonded_neighbours_Å": {"Ga1": "F3 1.73, F2 1.73, O4 1.90, O16 1.90"}, "bader_charges_e": {"Ga1": 2.08, "F2": -0.72, "F3": -0.72, "O4": -1.2, "O16": -1.2}, "homo_lumo_gap_eV": {"r²SCAN+rVV10": 3.55, "HSE06-D3(BJ)": 4.41}, "positions_Å": "Ga1 7.55 7.58 7.73; F2 7.73 7.14 6.08; F3 6.10 7.23 8.61; O4 7.96 9.42 7.93; C5 8.98 9.84 8.56; C6 9.08 11.37 8.57; F7 9.18 11.82 7.31; F8 7.99 11.90 9.12; F9 10.15 11.80 9.25; C10 9.95 9.09 9.21; C11 9.91 7.70 9.24; C12 11.01 6.92 9.97; F13 10.47 6.18 10.94; F14 11.92 7.73 10.52; F15 11.63 6.11 9.12; O16 9.04 6.94 8.72; H17 10.76 9.59 9.71"}, {"state": "GaF₃", "formula": "GaF₃", "bonded_neighbours_Å": {"Ga1": "F4 1.72, F2 1.72, F3 1.72"}, "bader_charges_e": {"Ga1": 2.07, "F4": -0.69}}, {"state": "the surface without its Ga atom and 3 F, with its other metal atoms free to change sites", "formula": "Ga₄₇F₁₄₁", "other_starts_relaxed_by_dft_lie_higher_by_eV": [0.74, 0.94, 0.95, 1.15, 1.26], "bonded_neighbours_Å": {"F172": "Ga45 1.95, Ga44 1.96", "Ga45": "F95 1.85, F170 1.86, F169 1.90, F172 1.95, F97 1.98, F96 1.99", "F169": "Ga45 1.90, Ga47 1.97", "F170": "Ga45 1.86, Ga40 1.89", "F95": "Ga45 1.85, Ga15 1.92", "Ga15": "F174 1.71, F179 1.89, F99 1.90, F177 1.91, F95 1.92", "Ga31": "F139 1.72, F138 1.84, F137 1.90, F166 1.91, F127 2.01", "Ga16": "F102 1.85, F101 1.87, F100 1.89, F177 1.90, F99 1.91, F98 1.93"}, "gap_eV": {"r²SCAN+rVV10": 4.44, "HSE06-D3(BJ)": 5.98}, "dipole_e_Å": 0.3}]}, "run_times": ["r²SCAN+rVV10 relaxation in our DFT code, with the learned potential PET-MAD choosing the steps, 15 runs (188 to 205 atoms): 59 to 362 s each on 16 vCPUs (AMD EPYC, AMD EPYC 9755).", "r²SCAN+rVV10 single point in our DFT code, with a search for lower electronic states, 15 runs (188 to 205 atoms): 98 to 433 s each on 16 vCPUs (AMD EPYC, AMD EPYC 9755, Intel Xeon).", "search for low forms with the learned potential PET-MAD and D3(BJ), 5 runs (188 to 205 atoms): 2,524 to 4,671 s each on 16 vCPUs (AMD EPYC, Intel Xeon).", "search for low forms with the learned potential PET-MAD and D3(BJ) (192 atoms): 2,441 s on 32 vCPUs (Intel Xeon).", "rev-vdW-DF2 single point in our DFT code, with a search for lower electronic states, 4 runs (188 to 205 atoms): 71 to 220 s each on 16 vCPUs (AMD EPYC, AMD EPYC 9755).", "RPBE single point in our DFT code, with a search for lower electronic states, 4 runs (188 to 205 atoms): 50 to 176 s each on 16 vCPUs (AMD EPYC, AMD EPYC 9755).", "HSE06-D3(BJ) single point in our DFT code, with a search for lower electronic states, 3 runs (188 to 205 atoms): 20 to 29 s each on one H200.", "ωB97M-V single point in our DFT code, with a search for lower electronic states, 2 runs (192 to 205 atoms): 58 to 76 s each on one H200.", "search for a molecule's low forms with the learned potential OrbMol-v2, 4 runs (2 to 17 atoms): 16 to 84 s each on 8 vCPUs (AMD EPYC).", "r²SCAN+rVV10 relaxation of a molecule in our DFT code, with the learned potential OrbMol-v2 choosing the steps, 4 runs (2 to 17 atoms): 12 to 53 s each on 16 vCPUs (AMD EPYC).", "r²SCAN+rVV10 single point of a molecule in our DFT code, with a search for lower electronic states, 2 runs (15 to 17 atoms): 29 to 43 s each on 16 vCPUs (AMD EPYC).", "rev-vdW-DF2 single point of a molecule in our DFT code, with a search for lower electronic states, 2 runs (15 to 17 atoms): 20 to 36 s each on 16 vCPUs (AMD EPYC).", "RPBE single point of a molecule in our DFT code, with a search for lower electronic states, 2 runs (15 to 17 atoms): 13 to 22 s each on 16 vCPUs (AMD EPYC).", "HSE06-D3(BJ) single point of a molecule in our DFT code, with a search for lower electronic states, 2 runs (15 to 17 atoms): 11 to 19 s each on one H200.", "ωB97M-V single point of a molecule in our DFT code, with a search for lower electronic states, 2 runs (15 to 17 atoms): 22 to 24 s each on one H200.", "r²SCAN+rVV10 single point of a molecule in our DFT code, with a search for lower electronic states, 2 runs (2 to 4 atoms): 29 to 32 s each on 8 vCPUs (AMD EPYC).", "rev-vdW-DF2 single point of a molecule in our DFT code, with a search for lower electronic states, 2 runs (2 to 4 atoms): 18 to 20 s each on 8 vCPUs (AMD EPYC).", "RPBE single point of a molecule in our DFT code, with a search for lower electronic states, 2 runs (2 to 4 atoms): 9 to 10 s each on 8 vCPUs (AMD EPYC).", "HSE06-D3(BJ) single point of a molecule in our DFT code, with a search for lower electronic states, 2 runs (2 to 4 atoms): 19 to 23 s each on 8 vCPUs (AMD EPYC).", "ωB97M-V single point of a molecule in our DFT code, with a search for lower electronic states, 2 runs (2 to 4 atoms): 61 to 66 s each on 8 vCPUs (AMD EPYC).", "ωB97M-V single point in our DFT code, with a search for lower electronic states, 2 runs (188 atoms): 59 to 64 s each on one H100.", "HSE06-D3(BJ) single point in our DFT code, with a search for lower electronic states (188 atoms): 21 s on one H100.", "r²SCAN+rVV10 single point of the bulk crystal in our DFT code, with a search for lower electronic states (8 atoms): 5 s on 16 vCPUs (AMD EPYC).", "rev-vdW-DF2 single point of the bulk crystal in our DFT code, with a search for lower electronic states (8 atoms): 5 s on 16 vCPUs (AMD EPYC).", "RPBE single point of the bulk crystal in our DFT code, with a search for lower electronic states (8 atoms): 4 s on 16 vCPUs (AMD EPYC).", "HSE06-D3(BJ) single point of the bulk crystal in our DFT code, with a search for lower electronic states (8 atoms): 56 s on 16 vCPUs (AMD EPYC).", "ωB97M-V single point of the bulk crystal in our DFT code, with a search for lower electronic states (8 atoms): 18 s on one H200."]}